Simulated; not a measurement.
{"formula": "Y2Ge2O7", "space_group": "Fd-3m", "property": "spin–orbit splittings at the band edges", "method": {"name": "r²SCAN with spin–orbit coupling", "program": "dft", "known_error": "In our tests on 11 semiconductors with no atom heavier than tellurium, r²SCAN's split-off energies were typically 5% under the measured ones (in Carrier and Wei, arXiv:cond-mat/0403409), while its gaps are usually too narrow, and its spin splittings have had only one test against measurement (Sakano et al., arXiv:1205.3005)."}, "notes": ["The bands, and so the gap, were made self-consistent with spin–orbit coupling, with no atom moved.", "The crystal has an inversion, which with time reversal keeps every level twofold, so no band's spins are split.", "Coordinates of k are in the reciprocal axes of the conventional cell.", "The remaining notes are on the crystal's structure and ground state.", "The gap in r²SCAN is typically 20 to 30% too narrow, by our tests."], "structure": {"origin_choice": 2, "cell": {"a": 9.915}, "sites": [["Y", "16c", 0, 0, 0], ["Ge", "16d", 0.5, 0.5, 0.5], ["O", "8a", 0.125, 0.125, 0.125], ["O", "48f", 0.4236, 0.125, 0.125]], "relaxed_in": "r²SCAN", "starting_structure": "a calculated one from the Materials Project"}, "values": {"r²SCAN_gap_without_the_coupling_eV": 4.1, "r²SCAN_gap_with_the_coupling_eV": 4.1, "valence_top_at": "near k = (0.69, 0.67, 0)", "conduction_bottom_at": "Γ", "valence_spin_splitting_meV": 0, "valence_spin_splitting_coefficient_α_eV_Å": 0, "conduction_spin_splitting_meV": 0, "conduction_spin_splitting_coefficient_α_eV_Å": 0}, "ground_state": {"method": "r²SCAN", "program": "dft", "energy_above_hull_meV_per_atom": 0, "magnetic_order": "none"}, "notes_on_the_results": {"notes": ["Without the coupling, neither edge is a threefold level that lies clear of the other bands, so no split-off energy is given."]}, "run_times": {"this_property": ["r²SCAN+SOC single point with band energies (22 atoms, 4×4×4 k-mesh, with a search for the band edges): 89 s on 16 vCPUs (AMD EPYC)."]}}